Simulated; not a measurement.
{"formula": "TiCl3", "space_group": "P-1", "property": "altermagnetism and spin splitting", "method": {"name": "r²SCAN+U+rVV10 (U = 1.4 eV on Ti)", "program": "dft", "known_error": "Its classing of a given order agreed with a second analysis for all 137 antiferromagnets in our tests, so it is as sure as the calculated order and structure."}, "notes": ["In the calculated order, spins are opposed in all of the Ti–Ti pairs at 3.49 Å and in none at 3.61 Å. The real crystal's pattern can be another.", "The remaining notes are on the crystal's structure and ground state.", "In our tests on five chlorides and bromides, the gap in r²SCAN with a U was up to 1.5 eV too narrow.", "r²SCAN+U+rVV10 can choose the wrong magnetic order, or give one to a crystal that really has none.", "A U can give moments to a compound with one d electron that really has none, as it does the metal SrVO₃, and VO₂, whose ions really pair.", "With a U, an order of the d orbitals can distort a crystal far more than it really does."], "structure": {"cell": {"a": 6.107, "b": 6.223, "c": 6.787, "alpha": 63.44, "beta": 63.83, "gamma": 60.64}, "sites": [["Ti", "2i", 0.1608, 0.178, 0.0005], ["Cl", "2i", 0.0631, 0.7744, 0.2369], ["Cl", "2i", 0.23, 0.5798, 0.7581], ["Cl", "2i", 0.4172, 0.0686, 0.2365]], "relaxed_in": "r²SCAN+U+rVV10 (U = 1.4 eV on Ti)", "starting_structure": "a measured one from the Crystallography Open Database"}, "values": {"is_altermagnet": false, "largest_spin_moment_within_a_sphere_μB": 0.82}, "ground_state": {"method": "r²SCAN+U+rVV10", "program": "dft", "energy_above_hull_meV_per_atom": 0, "magnetic_order": "antiferromagnetic"}, "notes_on_the_results": {"notes": ["It isn't an altermagnet, since a translation takes one spin's atoms to the other's, which makes the two spins' bands the same at every k-point. None of the orders that were searched is one.", "The remaining notes are on the crystal's structure and ground state.", "The crystal's relaxation began in space group R-3 with 8 atoms in the primitive cell, and didn't keep that symmetry."]}}